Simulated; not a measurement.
{"step": "SiH3CH3* → CH3* + SiH3*", "covered_by": "CH2CHCH2*, 2 in the cell, or 1.7 a nm²", "face": "NiSi(111)", "about": "Part of a network of reactions for the thermal atomic layer deposition of NiSi on itself. The slab was cut from the crystal at rev-vdW-DF2's lattice (a = 5.156, b = 3.364, c = 5.600 Å), and is 8.2 Å thick, with its lowest 57% of atoms held and Ni and Si outermost. In rev-vdW-DF2 it had the lowest surface energy, by only 1 to 3%, of 39 endings of 9 low-index faces that aren't polar, each in its smallest cell, at chemical potentials midway between those of the film's equilibria with its two neighbouring solids. In rev-vdW-DF2's tests of this slab with Cl, CO and an adatom, a finer k-mesh than the energies' moved an energy of adsorption by up to 0.01 eV (0.8%), a wider cell (where the site was the same) by 0.009 eV (0.7%), and more held layers by 0.03 eV (2.3%), where the percentages are of those energies' mean size.", "method": "Plane-wave PAW DFT in our DFT code. rev-vdW-DF2 made the structures and vibrations, from starts that learned potentials proposed, and r²SCAN+rVV10, optB88-vdW and RPBE are single points on those structures. optB88-vdW is close kin to rev-vdW-DF2, so their agreement shows little. RPBE has no dispersion, so it binds large fragments too weakly, to the slab and to each other. A star marks what is adsorbed. Energies are electronic, with no zero-point energy unless they say so. PET-MAD ran with D3 dispersion. The slab is Ni42Si48, with its lowest 51 atoms held, in a cell of 1.16 nm² by 25 Å, with a dipole correction. Its k-mesh is 2×2 shifted for structures and 3×3 shifted for energies, which are extrapolated from a Gaussian smearing of 0.2 eV. Each energy had a search for lower electronic states. rev-vdW-DF2's also tested for a magnet, and the other methods have spin only where it found one. In a bond or a structure the slab's atoms are marked (s) and the layer's (l), and z is from the slab's highest atom under the layer alone. Atoms count as bonded within 1.22 times the sum of their covalent radii plus 0.1 Å, and hollows of different stacking aren't told apart. Wavenumbers are with the slab held still, so by the reduced mass the stretch of a bond to one of its atoms is too low, by up to about half where that atom is much the lighter. The layer is held still too, so the stretch of a heavy atom's bond to one of its light atoms can be several times too low. The layer's copies are spectators, and whatever the equation names is added to them. Every structure has that same count, which stay whole on the slab but are arranged anew, and its energy is taken against the layer alone, as its own search arranged it, which needn't be the lowest way. What is added can squeeze the spectators into the rest of a small cell, which can cost more than on a wide face at this coverage. Only a metal atom that is added, bare or in a complex, may bond to spectators, and not if one of its ligands is their like. Any other bond to one counts as another species, and so as another step. Whether such a layer would form, or last at a process's temperature, isn't tested here. Each reactant and product is at its lowest found, in a cell of its own with the whole layer. But SiH3CH3* was sought by landing the free molecule, so a lower form may lie behind a barrier. A path may pass through such a form, and the values still count from the given one.", "the_layer_alone_in_rev-vdW-DF2": {"copies_by_their_bonds": {"C to 1 Si (×3)": 2}}, "search": "The learned potential PET-MAD began 18 scans and 40 guesses with the bonds half made, tried tops in 112 further arrangements of the spectators, and refined the lowest. A further search put DFT's top on the clean face among the spectators. DFT tried only the lowest few paths, and a lower one may exist. Moves between sites, of the spectators too, are taken to be faster than the step.", "known_errors": ["Against 15 barriers of small molecules on Ru, Rh, Ir and NiAl, derived from measurements (three are those of functionals that match molecular beams, one of them RPBE), the mean absolute error was 0.41 eV (46% of the mean size) in rev-vdW-DF2, 0.50 (55%) in r²SCAN+rVV10, 0.35 (39%) in optB88-vdW and 0.16 (18%) in RPBE. On average rev-vdW-DF2 put the 7 from the gas 0.56 eV (77%) too low, the 5 splittings on the surface 0.29 eV (31%) too low and the 3 recombinations 0.28 eV (22%) too high. In rev-vdW-DF2, 29 differences between them of over 0.2 eV (0.87 on average) were 58% off, and 86% had the right sign. So rev-vdW-DF2 missed our pass mark (0.2 eV and 25%, with differences under 50% off and 85% right in sign). RPBE met it. Trends between faces are barely tested. No measured case had a halogen, a precursor or a large ligand, or was on Mo or a silicide.", "That check is of clean faces. Among spectators only two values were checked, water's binding among O on Ru and CO's barrier to burning among O on Rh (with 0.44 of a layer, against the measured 0.5), and the mean absolute error was 0.18 eV (20% of the mean size) in rev-vdW-DF2, 0.33 (37%) in r²SCAN+rVV10, 0.18 (21%) in optB88-vdW and 0.27 (30%) in RPBE. These are too few for a pass.", "A lower arrangement may exist. A fragment that is no step's reactant has seldom had such a start.", "Of 161 random states and tops on covered faces, a search twice as long from another seed found one lower by over 0.1 eV for 29 (18%), by 1.12 eV at most, and only a higher one for 25. It found one for 1 of the 2 that had none.", "In 14 random cases with no spin in the narrower cells, VASP's r²SCAN+rVV10 gave the saddles' heights over their two ends within 0.008 eV of this program's on average (1.0% of their mean size), and 0.04 eV at worst."], "outcome": "The top is a saddle that was converged on DFT's forces, with a negative curvature along its mode. DFT relaxations from its two sides gave the structures before and after it. Those could stop at 0.05 eV/Å, so either may be a shelf and no true minimum.", "top_above_the_reactants_eV": {"covered": {"rev-vdW-DF2": 0.86, "r²SCAN+rVV10": 0.68, "optB88-vdW": 1.09, "RPBE": 1.3, "range": "0.62 eV, 63% of their mean size (0.41 eV without RPBE)"}, "clean": {"r²SCAN+rVV10": 1.28, "optB88-vdW": 1.41, "RPBE": 1.51}}, "top_above_the_free_molecule_eV": {"covered": {"rev-vdW-DF2": 0.51, "r²SCAN+rVV10": 0.3, "optB88-vdW": 0.67, "RPBE": 1.52, "range": "1.22 eV, 163% of their mean size (0.37 eV without RPBE)", "signs": "agree"}, "clean": {"r²SCAN+rVV10": 0.86, "optB88-vdW": 0.99, "RPBE": 1.66}}, "top_above_the_products_eV": {"covered": {"rev-vdW-DF2": 2.04, "r²SCAN+rVV10": 2.03, "optB88-vdW": 2.26, "RPBE": 2.37, "range": "0.34 eV, 16% of their mean size (0.23 eV without RPBE)"}, "clean": {"r²SCAN+rVV10": 2.67, "optB88-vdW": 2.61, "RPBE": 2.65}}, "reaction_energy_eV": {"covered": {"rev-vdW-DF2": -1.18, "r²SCAN+rVV10": -1.35, "optB88-vdW": -1.17, "RPBE": -1.07, "range": "0.28 eV, 23% of their mean size (0.18 eV without RPBE)", "signs": "agree"}, "clean": {"rev-vdW-DF2": -1.2, "r²SCAN+rVV10": -1.39, "optB88-vdW": -1.2, "RPBE": -1.14}}, "rise_of_the_top_from_the_clean_face_eV": {"r²SCAN+rVV10": -0.56, "optB88-vdW": -0.32, "RPBE": -0.14, "signs": "agree"}, "rates": {"about": "By transition-state theory, at kT/h over the highest in free energy of the top and the two sides, with no tunnelling, diffusion or count of equivalent paths. Where two fragments meet, a constant is per site, and is to be multiplied by both coverages. The adsorbate's atoms vibrate harmonically on a rigid slab, with imaginary modes and those under 50 cm⁻¹ raised to that, which understates the entropy of what is loosely bound. They leave out the layer's own vibrations and the entropy of its arrangements.", "°C": [200, 300, 400], "forward": {"rev-vdW-DF2_zero_point_change_to_the_top_eV": -0.03, "rev-vdW-DF2_prefactor_over_the_top_at_300_°C_per_s": "1.5e+10", "log10_rate_constant_per_s": {"rev-vdW-DF2": [1.4, 2.9, 3.9], "r²SCAN+rVV10": [3.3, 4.4, 5.3], "optB88-vdW": [-1.1, 0.9, 2.2], "RPBE": [-3.3, -1.0, 0.6], "range": [6.6, 5.4, 4.7], "range_without_RPBE": [4.4, 3.5, 3.1]}}, "backward": {"rev-vdW-DF2_zero_point_change_to_the_top_eV": -0.02, "rev-vdW-DF2_prefactor_over_the_top_at_300_°C_per_s": "7.4e+10", "log10_rate_constant_per_s": {"rev-vdW-DF2": [-10.6, -6.9, -4.3], "r²SCAN+rVV10": [-10.5, -6.9, -4.3], "optB88-vdW": [-12.9, -8.8, -5.9], "RPBE": [-14.2, -9.8, -6.8], "range": [3.7, 2.9, 2.5], "range_without_RPBE": [2.4, 1.9, 1.6]}}, "from_the_gas": {"about": "Of an ideal gas that is trapped at every collision, and then either leaves or takes this step, on 15 sites a nm². It assumes a free way to where the path begins, which may be a ready hole in the layer, so the real chance may be orders of magnitude lower.", "collisions_per_site_and_s_at_10_Pa": [12000.0, 11000.0, 10000.0], "log10_chance_per_collision_if_the_way_in_is_free": {"rev-vdW-DF2": [-9.9, -8.9, -8.2], "r²SCAN+rVV10": [-7.7, -7.1, -6.6], "optB88-vdW": [-11.7, -10.4, -9.4], "RPBE": [-20.7, -17.9, -15.8], "range": [13.0, 10.8, 9.2], "range_without_RPBE": [4.0, 3.3, 2.8]}}}, "in_rev-vdW-DF2": {"apart": {"SiH3CH3*": "no bond to the slab", "CH3*": "C to 1 Si", "SiH3*": "Si to 1 Si"}, "along_the_path": {"before": {"eV_against_the_top_on_the_structures_mesh": -0.84, "parting_C1–Si5_Å": 1.86, "bonded": "H to 1 Ni"}, "top": {"eV_against_the_top_on_the_structures_mesh": 0.0, "parting_C1–Si5_Å": 2.13, "bonded": "C to 1 Si; Si to 1 Ni and 1 Si; H to 1 Ni"}, "after": {"eV_against_the_top_on_the_structures_mesh": -1.66, "parting_C1–Si5_Å": 3.48, "bonded": "C to 1 Si; Si to 1 Ni and 1 Si; H to 1 Ni"}}, "at_the_top": {"bonds_to_the_slab_Å": {"C1–Si(s)": [2.17], "Si5–Ni(s)": [2.31], "Si5–Si(s)": [2.74], "H6–Ni(s)": [1.55]}, "own_bonds_Å": {"C1–H2": 1.09, "C1–H3": 1.12, "C1–H4": 1.09, "C1–Si5": 2.13, "Si5–H6": 1.75, "Si5–H7": 1.5, "Si5–H8": 1.5}, "bader_charge_e": -0.24, "bader_charges_e": {"C1": -0.83, "H2": 0.09, "H3": 0.08, "H4": 0.06, "Si5": 2.03, "H6": -0.39, "H7": -0.64, "H8": -0.65}, "work_function_eV": {"the_layer_alone": 4.2, "with_it": 4.04}, "wavenumbers_cm-1": "464i 113 185 205 252 292 312 443 535 643 737 775 845 868 1024 1049 1200 1338 1711 2060 2102 2607 3039 3126", "to_the_nearest_spectators_Å": ["H8–H(l) 2.43", "H6–C(l) 2.51"]}}, "notes": ["The two faces' tops are bound in unlike ways, so their difference includes a change of path.", "In RPBE the reactant lies above the free molecule at this structure, so barriers and rates from that state mean little there."], "run_times": ["a search for a fragment's layers with the learned potential PET-MAD (154 atoms): 4,420 s on 16 vCPUs (AMD EPYC).", "anneals by molecular dynamics, and relaxations with a learned potential, and not DFT (106 atoms): 54 s on one shared H100.", "relaxations with a learned potential, and not DFT (106 atoms): 1 s on one shared H100.", "rev-vdW-DF2 relaxation of a slab in our DFT code, 3 runs (106 atoms): 60 to 127 s each on 16 vCPUs (AMD EPYC).", "rev-vdW-DF2 single point on a slab in our DFT code, with a search for lower electronic states, 4 runs (106 to 114 atoms): 37 to 421 s each on 16 vCPUs (AMD EPYC).", "a search for a fragment's poses with the learned potential PET-MAD (98 atoms): 425 s on 16 vCPUs (AMD EPYC).", "a search for a step's saddles with the learned potential PET-MAD, 3 runs (98 to 114 atoms): 1,636 to 5,429 s each on 16 vCPUs (AMD EPYC, Intel Xeon).", "a search for a fragment's poses among spectators with the learned potential PET-MAD (114 atoms): 807 s on 16 vCPUs (Intel Xeon).", "rev-vdW-DF2 search for a saddle and its ends in our DFT code, with the learned potential PET-MAD choosing the steps, 2 runs (114 atoms): 818 to 1,482 s each on 16 vCPUs (Intel Xeon).", "r²SCAN+rVV10 single point on a slab in our DFT code, with a search for lower electronic states, 2 runs (106 to 114 atoms): 218 to 240 s each on 16 vCPUs (Intel Xeon).", "optB88-vdW single point on a slab in our DFT code, with a search for lower electronic states, 2 runs (106 to 114 atoms): 54 to 78 s each on 16 vCPUs (AMD EPYC).", "RPBE single point on a slab in our DFT code, with a search for lower electronic states, 2 runs (106 to 114 atoms): 63 to 92 s each on 16 vCPUs (AMD EPYC, Intel Xeon).", "rev-vdW-DF2 force constants of an adsorbate by finite differences in our DFT code, 2 runs (114 atoms): 314 to 424 s each on 16 vCPUs (AMD EPYC, Intel Xeon)."]}